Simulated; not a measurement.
{"layers_of": "C2H4", "formula": "C2H4", "series": "Only the coverage changes.", "face": "IrSi(011)", "about": "Part of a network of reactions for the thermal atomic layer deposition of IrSi on itself. The slab was cut from the crystal at rev-vdW-DF2's lattice (a = 5.556, b = 3.295, c = 6.265 Å), and is 7.4 Å thick, with its lowest 50% of atoms held and Si outermost. In rev-vdW-DF2 it had the lowest surface energy, by only 1 to 3%, of 38 endings of 9 low-index faces that aren't polar, each in its smallest cell, at chemical potentials midway between those of the film's equilibria with its two neighbouring solids. In rev-vdW-DF2's tests of this slab with Cl, CO and an adatom, a finer k-mesh than the energies' moved an energy of adsorption by up to 0.03 eV (1.6%), and more held layers by 0.07 eV (4.1%), where the percentages are of those energies' mean size.", "method": "Plane-wave PAW DFT in our DFT code. rev-vdW-DF2 made the structures and vibrations, from starts that learned potentials proposed, and r²SCAN+rVV10, optB88-vdW and RPBE are single points on those structures. optB88-vdW is close kin to rev-vdW-DF2, so their agreement shows little. RPBE has no dispersion, so it binds large fragments too weakly, to the slab and to each other. A star marks what is adsorbed. Energies are electronic, with no zero-point energy unless they say so. PET-MAD ran with D3 dispersion. The slab is Ir48Si48, with its lowest 48 atoms held, in a cell of 1.57 nm² by 22.5 Å, with a dipole correction. Its k-mesh is 2×2 shifted for structures and 2×2 shifted for energies, which are extrapolated from a Gaussian smearing of 0.2 eV. Each energy had a search for lower electronic states. rev-vdW-DF2's also tested for a magnet, and the other methods have spin only where it found one. Each layer is the lowest that was found with every copy whole and touching the slab, and with no atom of the slab over about 1.8 Å from its site. It has to repeat with the cell, so an order that doesn't fit is missed. Copies may not come within bonding distance, of about 1.25 single bonds, except by metal, Si or B atoms, or as bare P. Nothing here tests a layer against breaking up, or against a compound of the film.", "known_errors": ["Against 9 binding energies of H, O and small molecules on Ru, Rh and Ir, derived from measurements, the mean absolute error was 0.33 eV (29% of the mean size) in rev-vdW-DF2, 0.49 (43%) in r²SCAN+rVV10, 0.33 (29%) in optB88-vdW and 0.29 (25%) in RPBE. In rev-vdW-DF2, all of them were too strong. RPBE's error is mostly that of NH₃ and two alkanes, which it binds too weakly or not at all. In rev-vdW-DF2, 7 differences between them of over 0.2 eV (0.61 on average) were 25% off, and 100% had the right sign. So rev-vdW-DF2 missed our pass mark (0.2 eV and 25%, with differences under 50% off and 85% right in sign). Trends between faces are barely tested. No measured case had a halogen, a precursor or a large ligand, or was on Mo or a compound.", "Against the 7 densest layers seen in vacuum on Ru and Rh, the mean absolute error was 0.10 of a layer (17% of the mean size) in rev-vdW-DF2, 0.14 (23%) in r²SCAN+rVV10, 0.10 (17%) in optB88-vdW and 0.08 (14%) in RPBE. Ours end where one more molecule binds by under 30 kT, partly at assumed temperatures, and Cl's and Br's were 56% and 31% too dense in rev-vdW-DF2, though slow sticking may limit the measured ones. Against 2 measured falls of binding with coverage on Ru, the mean absolute error was 0.18 eV (41% of the mean size) in rev-vdW-DF2, 0.15 (34%) in r²SCAN+rVV10, 0.18 (40%) in optB88-vdW and 0.07 (16%) in RPBE. So rev-vdW-DF2 met our pass mark (20% in the layers, and 0.2 eV and 50% in the falls). No measured case was of a large ligand, or on Mo or a compound.", "For 42 random fragments and faces, a search twice as long from another seed differed by 0.010 eV a copy on average over 216 counts (4% of their mean change with coverage), and 0.24 at worst, where no atom of the slab had moved by over 0.8 Å. Where one had, it was 0.037 eV a copy on average over 69 counts (11% of their mean change with coverage), and 0.23 at worst.", "In 54 random cases with no spin in the narrower cells, VASP's r²SCAN+rVV10 gave the changes in a copy's mean energy with coverage within 0.011 eV of this program's on average (2.4% of their mean size), and 0.05 eV at worst."], "search": "At each count the learned potential PET-MAD began 64 to 96 relaxations, of ordered and random arrangements and of changes to the lowest. Another learned potential also ranked the lowest, with short anneals. DFT relaxed up to 4 of each count, and a lower one may exist.", "reaction": "C2H4(g) → C2H4*", "how_to_read": "A further copy's energy is the mean for those added since the row before. Structures have z from the clean slab's highest atom, and leave out H. Distances between copies leave out H.", "clean_face_in_rev-vdW-DF2": {"sides_Å": [[13.18, 0.0], [-5.57, 11.94]], "repeats_of_its_smallest_cell": 4, "work_function_eV": 4.95, "highest_atoms_Å": "Si 3.93 8.14 -1.54; Si -0.75 11.13 -1.54; Si 8.62 5.16 -1.54; Si 0.13 2.17 -1.54; Si 5.28 11.49 -1.54; Si 6.16 2.53 -1.54; Si -3.21 8.50 -1.54; Si 1.47 5.52 -1.54; Ir 6.87 0.32 -0.82; Ir 2.18 3.30 -0.82; Ir 5.99 9.27 -0.82; Ir -2.50 6.29 -0.82; Ir 1.63 7.85 -0.82; Ir -3.06 10.84 -0.82; Ir 6.31 4.87 -0.82; Ir 11.00 1.88 -0.82; Ir 7.51 11.87 -0.60; Ir 8.39 2.92 -0.60; Ir -0.98 8.88 -0.60; Ir 3.71 5.90 -0.60; Ir 3.34 10.33 -0.60; Ir 4.22 1.38 -0.60; Ir 8.02 7.35 -0.60; Ir -0.47 4.36 -0.60; Si 1.00 10.04 0.00; Si 1.89 1.09 0.00; Si 5.69 7.06 0.00; Si 10.38 4.07 0.00; Si 9.12 0.68 0.00; Si 4.43 3.66 0.00; Si 8.24 9.63 0.00; Si -0.25 6.65 0.00"}, "layers": [{"copies": 1, "per_nm²": 0.6, "each_further_copy_eV": {"rev-vdW-DF2": -1.16, "r²SCAN+rVV10": -1.43, "optB88-vdW": -1.08, "RPBE": -0.47, "range": "0.96 eV, 93% of their mean size (0.35 eV without RPBE)", "signs": "agree"}, "in_rev-vdW-DF2": {"copies_by_their_bonds": {"C to 1 Ir; C to 1 Si": 1}, "bonds_to_the_slab_Å": {"C–Ir": "2.20", "C–Si": "1.89"}, "mean_bader_charge_e": -0.71, "work_function_eV": 4.79, "largest_move_of_a_slab_atom_Å": 0.25, "structure_Å": "C 0.89 10.68 1.94; C 0.64 12.11 1.43"}}, {"copies": 3, "per_nm²": 1.9, "each_further_copy_eV": {"rev-vdW-DF2": -1.23, "r²SCAN+rVV10": -1.49, "optB88-vdW": -1.16, "RPBE": -0.49, "range": "1.00 eV, 92% of their mean size (0.33 eV without RPBE)", "signs": "agree"}, "mean_of_all_copies_eV": {"rev-vdW-DF2": -1.21, "r²SCAN+rVV10": -1.47, "optB88-vdW": -1.13, "RPBE": -0.48}, "in_rev-vdW-DF2": {"copies_by_their_bonds": {"C to 1 Ir; C to 1 Si": 3}, "bonds_to_the_slab_Å": {"C–Ir": "2.20", "C–Si": "1.89"}, "to_the_nearest_other_copy_Å": "3.59 to 3.89", "mean_bader_charge_e": -0.73, "work_function_eV": 4.55, "largest_move_of_a_slab_atom_Å": 0.25, "structure_Å": "C -4.32 9.75 1.90; C -2.92 10.12 1.38; C 0.89 10.65 1.91; C 0.70 12.09 1.41; C 9.77 0.80 1.90; C 11.16 1.18 1.39"}}, {"copies": 4, "per_nm²": 2.5, "each_further_copy_eV": {"rev-vdW-DF2": -1.31, "r²SCAN+rVV10": -1.57, "optB88-vdW": -1.24, "RPBE": -0.5, "range": "1.07 eV, 93% of their mean size (0.33 eV without RPBE)", "signs": "agree"}, "mean_of_all_copies_eV": {"rev-vdW-DF2": -1.23, "r²SCAN+rVV10": -1.49, "optB88-vdW": -1.16, "RPBE": -0.49}, "in_rev-vdW-DF2": {"copies_by_their_bonds": {"C to 1 Ir; C to 1 Si": 4}, "bonds_to_the_slab_Å": {"C–Ir": "2.19 to 2.21", "C–Si": "1.89"}, "to_the_nearest_other_copy_Å": "3.58 to 3.63", "mean_bader_charge_e": -0.74, "work_function_eV": 4.46, "largest_move_of_a_slab_atom_Å": 0.25, "structure_Å": "C -4.34 9.75 1.88; C -2.95 10.17 1.37; C 0.86 10.64 1.89; C 0.66 12.08 1.38; C 9.76 0.78 1.87; C 11.16 1.16 1.34; C 1.74 1.66 1.89; C 1.51 3.10 1.41"}}, {"copies": 6, "per_nm²": 3.8, "each_further_copy_eV": {"rev-vdW-DF2": -1.28, "r²SCAN+rVV10": -1.54, "optB88-vdW": -1.13, "RPBE": -0.45, "range": "1.09 eV, 99% of their mean size (0.41 eV without RPBE)", "signs": "agree"}, "mean_of_all_copies_eV": {"rev-vdW-DF2": -1.25, "r²SCAN+rVV10": -1.51, "optB88-vdW": -1.15, "RPBE": -0.47}, "in_rev-vdW-DF2": {"copies_by_their_bonds": {"C to 1 Ir; C to 1 Si": 6}, "bonds_to_the_slab_Å": {"C–Ir": "2.18 to 2.19", "C–Si": "1.89"}, "to_the_nearest_other_copy_Å": "3.66 to 3.68", "mean_bader_charge_e": -0.73, "work_function_eV": 4.29, "largest_move_of_a_slab_atom_Å": 0.39, "structure_Å": "C 0.24 9.65 1.83; C -1.18 9.34 1.38; C 9.55 3.72 1.82; C 8.15 3.32 1.37; C 4.90 6.68 1.82; C 3.49 6.31 1.37; C 8.23 8.77 1.82; C 8.48 7.33 1.37; C 3.54 11.73 1.82; C 3.82 10.30 1.37; C 4.44 2.78 1.84; C 4.74 1.36 1.38"}}, {"copies": 7, "per_nm²": 4.4, "each_further_copy_eV": {"rev-vdW-DF2": -1.55, "r²SCAN+rVV10": -1.76, "optB88-vdW": -1.72, "RPBE": -0.71, "range": "1.05 eV, 73% of their mean size (0.21 eV without RPBE)", "signs": "agree"}, "mean_of_all_copies_eV": {"rev-vdW-DF2": -1.29, "r²SCAN+rVV10": -1.54, "optB88-vdW": -1.23, "RPBE": -0.51}, "in_rev-vdW-DF2": {"copies_by_their_bonds": {"C to 1 Ir; C to 1 Si": 7}, "bonds_to_the_slab_Å": {"C–Ir": "2.20 to 2.21", "C–Si": "1.89"}, "to_the_nearest_other_copy_Å": "3.58 to 3.63", "mean_bader_charge_e": -0.75, "work_function_eV": 4.24, "largest_move_of_a_slab_atom_Å": 0.26, "structure_Å": "C -4.31 9.72 1.84; C -2.93 10.14 1.33; C 5.02 3.75 1.85; C 6.41 4.19 1.35; C 5.53 7.62 1.85; C 5.34 9.07 1.35; C 1.72 1.67 1.84; C 1.51 3.11 1.33; C 0.81 10.63 1.84; C 0.58 12.06 1.33; C 0.34 6.73 1.85; C 1.73 7.15 1.35; C 9.99 6.09 1.33; C 10.19 4.65 1.84"}}, {"copies": 8, "per_nm²": 5.1, "each_further_copy_eV": {"rev-vdW-DF2": -1.45, "r²SCAN+rVV10": -1.68, "optB88-vdW": -1.42, "RPBE": -0.55, "range": "1.13 eV, 89% of their mean size (0.26 eV without RPBE)", "signs": "agree"}, "mean_of_all_copies_eV": {"rev-vdW-DF2": -1.31, "r²SCAN+rVV10": -1.56, "optB88-vdW": -1.25, "RPBE": -0.51}, "in_rev-vdW-DF2": {"copies_by_their_bonds": {"C to 1 Ir; C to 1 Si": 8}, "bonds_to_the_slab_Å": {"C–Ir": "2.20", "C–Si": "1.89"}, "to_the_nearest_other_copy_Å": "3.62", "mean_bader_charge_e": -0.76, "work_function_eV": 4.17, "largest_move_of_a_slab_atom_Å": 0.25, "structure_Å": "C -4.34 9.72 1.84; C -2.95 10.15 1.33; C 0.35 6.73 1.84; C 1.74 7.16 1.33; C 10.20 4.65 1.84; C 10.00 6.09 1.33; C 0.83 10.63 1.84; C 0.63 12.07 1.33; C 9.72 0.76 1.84; C 11.11 1.19 1.33; C 1.71 1.67 1.83; C 1.51 3.11 1.33; C 5.51 7.64 1.83; C 5.31 9.08 1.33; C 5.04 3.74 1.83; C 6.42 4.18 1.33"}}, {"copies": 9, "per_nm²": 5.7, "each_further_copy_eV": {"rev-vdW-DF2": 1.25, "r²SCAN+rVV10": 1.2, "optB88-vdW": 1.55, "RPBE": 2.56, "range": "1.36 eV, 83% of their mean size (0.35 eV without RPBE)", "signs": "agree"}, "mean_of_all_copies_eV": {"rev-vdW-DF2": -1.03, "r²SCAN+rVV10": -1.26, "optB88-vdW": -0.94, "RPBE": -0.17}, "in_rev-vdW-DF2": {"copies_by_their_bonds": {"C to 1 Ir; C to 1 Si": 8, "C to 1 Ir (×2)": 1}, "bonds_to_the_slab_Å": {"C–Ir": "2.16 to 2.28", "C–Si": "1.88 to 1.91"}, "to_the_nearest_other_copy_Å": "3.05 to 3.62", "mean_bader_charge_e": -0.68, "work_function_eV": 4.13, "largest_move_of_a_slab_atom_Å": 0.45, "structure_Å": "C 6.43 5.09 1.54; C 5.93 6.46 1.99; C -0.43 5.67 1.79; C -0.21 4.22 1.35; C 4.25 2.50 1.85; C 4.69 1.14 1.32; C 0.22 9.63 1.80; C -1.19 9.24 1.35; C 3.57 11.60 1.78; C 3.76 10.16 1.33; C 1.07 0.68 1.79; C -0.34 0.31 1.34; C 8.47 2.82 1.50; C 9.65 3.74 1.81; C 8.38 8.83 1.77; C 8.77 7.44 1.25; C 3.05 5.32 1.82; C 2.83 6.68 1.54"}}, {"copies": 10, "per_nm²": 6.4, "each_further_copy_eV": {"rev-vdW-DF2": 0.69, "r²SCAN+rVV10": 0.39, "optB88-vdW": 0.92, "RPBE": 2.26, "range": "1.87 eV, 176% of their mean size (0.53 eV without RPBE)", "signs": "agree"}, "mean_of_all_copies_eV": {"rev-vdW-DF2": -0.85, "r²SCAN+rVV10": -1.09, "optB88-vdW": -0.76, "RPBE": 0.07}, "in_rev-vdW-DF2": {"copies_by_their_bonds": {"C to 1 Ir; C to 1 Si": 7, "C to 1 Ir (×2)": 2, "C to 1 Ir and 1 Si; C to 1 Si": 1}, "bonds_to_the_slab_Å": {"C–Ir": "2.15 to 2.21", "C–Si": "1.89 to 2.42"}, "to_the_nearest_other_copy_Å": "3.04 to 3.18", "mean_bader_charge_e": -0.65, "work_function_eV": 4.1, "largest_move_of_a_slab_atom_Å": 0.48, "structure_Å": "C -2.51 6.66 1.22; C -1.14 6.27 1.78; C 6.14 6.99 1.83; C 7.55 6.63 1.40; C 11.57 1.36 1.19; C 12.24 0.03 1.24; C 4.63 0.73 1.33; C 6.10 0.52 1.30; C 1.57 1.66 1.77; C 1.37 3.06 1.20; C 1.59 7.80 1.43; C 0.87 9.09 1.87; C 3.54 11.58 1.82; C 3.78 10.17 1.30; C 9.60 3.73 1.81; C 8.31 3.02 1.43; C 4.25 4.09 1.85; C 3.52 5.39 1.47; C -4.51 9.53 1.83; C -3.24 10.27 1.40"}}, {"copies": 11, "per_nm²": 7.0, "each_further_copy_eV": {"rev-vdW-DF2": 1.06, "r²SCAN+rVV10": 0.82, "optB88-vdW": 1.24, "RPBE": 2.56, "range": "1.74 eV, 123% of their mean size (0.42 eV without RPBE)", "signs": "agree"}, "mean_of_all_copies_eV": {"rev-vdW-DF2": -0.68, "r²SCAN+rVV10": -0.92, "optB88-vdW": -0.58, "RPBE": 0.3}, "in_rev-vdW-DF2": {"copies_by_their_bonds": {"C to 1 Ir; C to 1 Si": 6, "C to 1 Ir (×2)": 3, "C to 1 Ir and 1 Si; C to 1 Si": 2}, "bonds_to_the_slab_Å": {"C–Ir": "2.14 to 2.27", "C–Si": "1.88 to 2.39"}, "to_the_nearest_other_copy_Å": "2.96 to 3.11", "mean_bader_charge_e": -0.62, "work_function_eV": 4.03, "largest_move_of_a_slab_atom_Å": 0.46, "structure_Å": "C 0.72 10.82 1.67; C 0.53 12.19 1.06; C 9.82 4.40 1.80; C 10.46 5.74 1.48; C 1.48 0.72 1.89; C 0.21 -0.03 1.55; C 5.11 3.26 1.74; C 6.41 3.90 1.22; C 1.41 3.68 1.14; C -0.06 3.52 1.27; C 7.77 7.27 1.47; C 8.22 8.66 1.85; C 0.25 6.66 1.87; C 1.24 7.73 1.45; C -2.45 10.31 1.17; C -1.77 9.00 1.25; C 4.75 6.55 1.82; C 3.55 5.77 1.36; C 5.33 9.60 1.21; C 3.86 9.77 1.26; C 9.08 1.01 1.77; C 10.55 1.21 1.42"}}, {"copies": 12, "per_nm²": 7.6, "each_further_copy_eV": {"rev-vdW-DF2": 4.62, "r²SCAN+rVV10": 4.58, "optB88-vdW": 4.96, "RPBE": 6.14, "range": "1.56 eV, 31% of their mean size (0.38 eV without RPBE)", "signs": "agree"}, "mean_of_all_copies_eV": {"rev-vdW-DF2": -0.24, "r²SCAN+rVV10": -0.46, "optB88-vdW": -0.11, "RPBE": 0.79}, "in_rev-vdW-DF2": {"copies_by_their_bonds": {"C to 1 Ir; C to 1 Si": 8, "C to 1 Ir (×2)": 4}, "bonds_to_the_slab_Å": {"C–Ir": "2.15 to 2.24", "C–Si": "1.89 to 1.90"}, "to_the_nearest_other_copy_Å": "2.88 to 2.98", "mean_bader_charge_e": -0.61, "work_function_eV": 3.96, "largest_move_of_a_slab_atom_Å": 0.45, "structure_Å": "C 6.64 4.92 1.28; C 5.96 6.18 1.82; C 7.08 11.16 1.49; C 7.79 9.86 1.90; C 11.33 1.94 1.27; C 10.65 3.19 1.82; C -2.73 10.89 1.27; C -3.41 12.15 1.82; C 7.97 2.21 1.49; C 8.67 0.91 1.90; C 0.27 4.18 1.10; C 1.21 3.04 1.11; C 4.07 10.15 1.10; C 5.01 9.01 1.11; C 1.96 7.91 1.27; C 1.28 9.17 1.82; C 4.96 1.19 1.10; C 5.90 0.06 1.11; C 3.28 5.19 1.49; C 3.98 3.89 1.90; C 8.76 7.16 1.10; C 9.70 6.03 1.11; C -0.70 6.88 1.90; C -1.41 8.18 1.49"}}], "denser_layers": "The search stopped once further copies bound over 3.5 eV more weakly than a lone one on PET-MAD. Beyond 8 in the cell further copies are unbound against C2H4(g) in every method, so those rows are forced packings. A real layer may saturate well before that.", "unevenness": "In rev-vdW-DF2 these counts lie above patches of a thinner and a denser layer: 3 (0.31 eV a cell), 4 (0.31 eV a cell), 6 (0.38 eV a cell), 9 (0.28 eV a cell). Either the copies gather into islands, or the cell or the search missed a lower arrangement.", "lower_structures": ["In rev-vdW-DF2, with 11 in the cell, a start in which a copy rose out of contact with the slab ended 0.18 eV a cell lower, so that layer is at best metastable."], "whether_the_methods_agree_on_further_copies": {"margin_eV": 0.05, "on_each_member's_sign": {"agree": 10, "disagree": 0}, "on_each_pair's_order": {"agree": 37, "disagree": 0, "too_close_to_tell": 8}}, "run_times": ["a search for a fragment's layers with the learned potential PET-MAD (168 atoms): 3,889 s on 16 vCPUs (AMD EPYC).", "anneals by molecular dynamics, and relaxations with a learned potential, and not DFT, 10 runs (102 to 168 atoms): 71 to 119 s each on one shared H100.", "relaxations with a learned potential, and not DFT, 10 runs (102 to 168 atoms): 1 to 2 s each on one shared H100.", "rev-vdW-DF2 relaxation of a slab in our DFT code, 37 runs (96 to 168 atoms): 55 to 421 s each on 16 vCPUs (AMD EPYC, Intel Xeon).", "rev-vdW-DF2 single point on a slab in our DFT code, with a search for lower electronic states, 12 runs (96 to 168 atoms): 24 to 562 s each on 16 vCPUs (AMD EPYC, Intel Xeon).", "r²SCAN+rVV10 single point on a slab in our DFT code, with a search for lower electronic states, 11 runs (96 to 168 atoms): 126 to 235 s each on 16 vCPUs (AMD EPYC).", "optB88-vdW single point on a slab in our DFT code, with a search for lower electronic states, 11 runs (96 to 168 atoms): 24 to 78 s each on 16 vCPUs (AMD EPYC, Intel Xeon).", "RPBE single point on a slab in our DFT code, with a search for lower electronic states, 11 runs (96 to 168 atoms): 22 to 60 s each on 16 vCPUs (AMD EPYC)."]}